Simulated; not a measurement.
{"formula": "Mn2Si2O7", "space_group": "Cmcm", "property": "band gap", "method": {"name": "HSE06, without phonons or spin–orbit coupling", "program": "dft", "known_error": "In our tests on 44 magnetic insulators of 3d metals, HSE06 missed the measured gap, mostly an edge of absorption, by 0.7 eV on average, and was usually too wide."}, "notes": ["Whether the gap is direct is judged in the zone of the magnetic cell, which is twice as large as the crystal's primitive cell and folds its bands.", "Excitations within a partly filled d shell can absorb light far below this gap.", "The remaining notes are on the crystal's structure and ground state.", "r²SCAN+U can choose the wrong magnetic order, or give one to a crystal that really has none."], "values": {"band_gap_eV": 3.16, "gap_type": "indirect", "least_direct_gap_eV": 3.21, "sizes_of_the_largest_moments_within_atomic_spheres_μB": {"Mn": 3.33}}, "structure": {"cell": {"a": 5.272, "b": 8.201, "c": 12.307}, "sites": [["Mn", "4a", 0, 0, 0], ["Mn", "4c", 0, 0.0312, 0.25], ["Si", "8f", 0, 0.3393, 0.6321], ["O", "4c", 0, 0.7619, 0.25], ["O", "8f", 0, 0.2177, 0.5332], ["O", "16h", 0.245, 0.0462, 0.1356]], "relaxed_in": "r²SCAN+U (U = 1.7 eV on Mn)", "starting_structure": "a calculated one from the Alexandria database"}, "ground_state": {"method": "r²SCAN+U", "program": "dft", "energy_above_hull_meV_per_atom": 92, "band_gap_eV": 1.64, "magnetic_order": "antiferromagnetic"}, "run_times": {"this_property": ["HSE06 single point with band energies (44 atoms, 20 k-points, bands at 8 k-points, spin-polarised): 45 s on 32 vCPUs (AMD EPYC)."]}}